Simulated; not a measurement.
{"formula": "LaGdO2Te", "space_group": "I4mm", "property": "Bader charges", "method": {"name": "r²SCAN, with Bader's analysis of the density", "program": "our DFT code", "known_error": "In our tests on over 100 crystals, our DFT code's and VASP's mean charges of an element differed by 0.01 e in the median, and by about 0.3 e at most, in perchlorates, where our DFT code's match a calculation with all the electrons."}, "notes": ["A Bader charge is not an oxidation state: in a salt it's usually smaller, and in an alloy it also counts how the atoms share the space.", "Our own script averages the atoms' charges, and gives any maximum of the density on a bond between two like atoms of a non-metal or metalloid to those atoms.", "The values leave out spin–orbit coupling.", "The remaining notes are on the crystal's structure and ground state.", "The gap in r²SCAN is typically 20 to 30% too narrow, by our tests.", "With spin–orbit coupling a gap in r²SCAN is usually too narrow, so it needn't be nearer the real one than the gap without.", "r²SCAN can choose the wrong magnetic order, or give one to a crystal that really has none."], "values": {"mean_charges_e": {"La": 2.0, "Gd": 2.05, "O": -1.36, "Te": -1.32}, "mean_basin_volumes_Å3": {"La": 19.9, "Gd": 16.5, "O": 13.4, "Te": 42.4}}, "structure": {"cell": {"a": 4.045, "c": 12.91}, "sites": [["La", "2a", 0, 0, 0], ["Gd", "2a", 0, 0, 0.3204], ["O", "4b", 0, 0.5, 0.4039], ["Te", "2a", 0, 0, 0.6625]], "relaxed_in": "r²SCAN", "starting_structure": "a calculated one from the Open Quantum Materials Database"}, "ground_state": {"method": "r²SCAN", "program": "our DFT code", "energy_above_hull_meV_per_atom": 13, "magnetic_order": "antiferromagnetic"}, "run_times": {"this_property": ["Our DFT code, r²SCAN single point with Bader charges (10 atoms, 200 k-points, spin-polarised): 2.1 min on 4 vCPUs (Intel Xeon)."]}}